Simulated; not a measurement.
{"formula": "C30H36Cl4Mn2N6", "space_group": "P-1", "property": "Bader charges", "method": {"name": "r²SCAN+rVV10, with Bader's analysis of the density", "program": "our DFT code", "known_error": "In our tests on over 100 crystals, our DFT code's and VASP's mean charges of an element differed by 0.01 e in the median, and by about 0.3 e at most, in perchlorates, where our DFT code's match a calculation with all the electrons."}, "notes": ["Sites are numbered by element in the order of the structure's list, and are given only where an element's atoms differ by 0.05 e or more.", "A Bader charge is not an oxidation state: in a salt it's usually smaller, and in an alloy it also counts how the atoms share the space.", "Our own script averages the atoms' charges, and gives any maximum of the density on a bond between two like atoms of a non-metal or metalloid to those atoms.", "The remaining notes are on the crystal's structure and ground state.", "Without a U, the gap in r²SCAN+rVV10 of a compound with moments on an open d shell can be several times too narrow.", "r²SCAN+rVV10 can choose the wrong magnetic order, or give one to a crystal that really has none."], "caution": "The crystal's structure or ground state is in some doubt; see the notes after the results.", "values": {"mean_charges_e": {"N": -1.29, "H": 0.05, "Mn": 1.41, "C": 0.2, "Cl": -0.76}, "charges_of_unlike_sites_e": {"N1": -1.38, "N2": -1.38, "N3": -1.11, "H1": 0.09, "H2": 0.1, "H3": 0.08, "H4": 0.08, "H5": 0.11, "H6": 0.0, "H7": 0.08, "H8": 0.08, "H9": 0.06, "H10": 0.0, "H11": 0.02, "H12": 0.07, "H13": 0.03, "H14": 0.11, "H15": 0.02, "H16": 0.0, "H17": 0.05, "H18": 0.0, "C1": -0.03, "C2": 0.51, "C3": -0.01, "C4": 0.52, "C5": -0.04, "C6": 0.54, "C7": -0.02, "C8": 0.53, "C9": -0.01, "C10": 0.33, "C11": -0.01, "C12": 0.32, "C13": 0.02, "C14": 0.31, "C15": 0.03}, "mean_basin_volumes_Å3": {"N": 11.7, "H": 6.5, "Mn": 12.2, "C": 9.5, "Cl": 36.8}}, "structure": {"cell": {"a": 7.7, "b": 8.351, "c": 13.665, "alpha": 82.21, "beta": 84.59, "gamma": 64.6}, "sites": [["N", "2i", 0.0271, 0.0663, 0.174], ["N", "2i", 0.0624, 0.4836, 0.2945], ["N", "2i", 0.2838, 0.1933, 0.1983], ["H", "2i", 0.035, 0.2245, 0.5389], ["H", "2i", 0.1544, 0.2228, 0.8593], ["H", "2i", 0.1709, 0.4075, 0.6098], ["H", "2i", 0.2083, 0.9667, 0.7629], ["H", "2i", 0.1349, 0.6726, 0.0251], ["H", "2i", 0.2225, 0.1518, 0.4051], ["H", "2i", 0.2539, 0.2189, 0.0455], ["H", "2i", 0.2826, 0.7579, 0.3981], ["H", "2i", 0.2992, 0.412, 0.1106], ["H", "2i", 0.3442, 0.0704, 0.5807], ["H", "2i", 0.3493, 0.9448, 0.2776], ["H", "2i", 0.3626, 0.8137, 0.0165], ["H", "2i", 0.4044, 0.2278, 0.3748], ["H", "2i", 0.4592, 0.5596, 0.2644], ["H", "2i", 0.4557, 0.025, 0.089], ["H", "2i", 0.452, 1.0028, 0.749], ["H", "2i", 0.4946, 0.2994, 0.1886], ["H", "2i", 0.4808, 0.8479, 0.4587], ["Mn", "2i", 0.0487, 0.6858, 0.7606], ["C", "2i", 0.0571, 0.1584, 0.8683], ["C", "2i", 0.033, 0.4079, 0.6357], ["C", "2i", 0.0416, 0.6929, 0.4029], ["C", "2i", 0.0888, 0.0173, 0.816], ["C", "2i", 0.1055, 0.7814, 0.0687], ["C", "2i", 0.1853, 0.0072, 0.1146], ["C", "2i", 0.2203, 0.6831, 0.3667], ["C", "2i", 0.2354, 0.4731, 0.2602], ["C", "2i", 0.2309, 0.8623, 0.0619], ["C", "2i", 0.3045, 0.1123, 0.1066], ["C", "2i", 0.3182, 0.5735, 0.2936], ["C", "2i", 0.3387, 0.3434, 0.1848], ["C", "2i", 0.3721, 0.112, 0.3776], ["C", "2i", 0.3951, 0.0524, 0.2753], ["C", "2i", 0.4916, 0.0324, 0.5504], ["Cl", "2i", 0.2183, 0.7522, 0.6215], ["Cl", "2i", 0.2534, 0.4769, 0.8828]], "relaxed_in": "r²SCAN+rVV10", "starting_structure": "a measured one from the Crystallography Open Database"}, "ground_state": {"method": "r²SCAN+rVV10", "program": "our DFT code", "energy_above_hull_meV_per_atom": 160, "magnetic_order": "ferromagnetic", "kind_of_order_is_decided_in_this_method": false}, "notes_on_the_results": {"notes": ["The basins leave out 3% of the cell, where the density is under 0.001 electrons per bohr³.", "The remaining notes are on the crystal's structure and ground state.", "Its volume ends 7% smaller than in the measured structure from which it began. The calculation leaves out thermal and zero-point expansion.", "The magnetic order is undecided, since the lowest states are too close to rank with confidence."]}, "run_times": {"this_property": ["Our DFT code, r²SCAN+rVV10 single point with Bader charges (78 atoms, 60 k-points, spin-polarised): 5.5 min on 16 vCPUs (Intel Xeon)."]}}